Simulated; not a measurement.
{"material": "amorphous Ti₀.₇Al₀.₃O₁.₈₅ on InGaP₂", "family": "amorphous insulators on silicon, germanium and other cubic channels", "design": {"channel": "InGaP2", "host": "Ti", "guest": "Al", "share": 0.3, "nitrogen": 0}, "what": "one cell of amorphous Ti₀.₇Al₀.₃O₁.₈₅", "formula": "Al12Ti28O74", "method": "Quenched from the melt with the learned potential PET-MAD, which also gave the vibrations, and relaxed with its cell in r²SCAN (our DFT code). The gap with vibrations is from one snapshot, so its difference from the gap at rest is noisy. A gap is at Γ. It passes over one filled level for every 20 anions, and up to as many empty ones that are spread over fewer than ten atoms. The number of empty levels that are passed over is 0 in r²SCAN, 0 in HSE06, and in dielectric-dependent PBE0 0 at rest and 2 in the snapshot. So those four gaps may not all end on the same level. With no empty level passed over in each, and the same filled ones, the gaps would be 3.46, 4.68, 5.41 and 4.87 eV. Our DFT code is version 0.2.0, and VASP is version 6.6.1, in our patched build r10. PET-MAD gives forces in two ways, as the gradient of its energy and by a quicker direct prediction, which needn't agree with it. This cell was quenched with the gradient, and the glasses in the method's own check against measurements with the direct forces. The optical permittivity is from r²SCAN in VASP.", "check_against_measurements": {"summary": "This method failed its check, against internal photoemission from one group on 12 channels and photoemission from seven groups on silicon. Between channels, a change in the insulator's conduction edge over the channel's valence edge was 0.68 eV off (root mean square), where 0.5 was allowed and predicting no change gives 0.70. A change of insulator was 0.69 eV off for electrons, against 0.64, and 0.87 for holes, against 0.92. Without silica, both were about twice as far off as predicting no change. Against internal photoemission, the conduction edges of insulators other than silica lay 0.5 eV too low on silicon, on average, and 0.5 eV too high on germanium. Barriers for holes were 0.7 eV too high on average, and Al₂O₃'s and HfO₂'s on silicon 0.9 to 2.3 eV too high. Nine of the alloy channels weren't compared, SiGe among them. The channel's gap, which the barrier for electrons subtracts, is unchecked, as are the density, the permittivity and the bonds.", "properties": {}}, "caveats": ["By our own rule, a cell is partly crystallised if its cations' strongest Bragg peak is over half a perfect crystal's. Glassy ones have 0.15 to 0.4 of it, and some lie between.", "The hybrid's gaps of these glasses can miss those of real films by about 2 eV either way. Silica's is 9.9 eV against a measured 8.9 (Afanas'ev and Stesmans, 2000)."], "quench_ps": 13.8, "partly_crystallised": false, "density_g_cm3": 3.286, "optical_permittivity_zz": 4.064, "gap_ev": {"r2scan": 3.462, "hse06": 4.68, "dielectric_dependent_pbe0": 5.41, "dielectric_dependent_pbe0_with_vibrations": 5.189}, "cations": {"Al": {"anions_around": 4.5, "median_bond_angstrom": 1.808}, "Ti": {"anions_around": 5.393, "median_bond_angstrom": 1.935}}, "largest_force_left_ev_angstrom": 0.022, "structure_from_learned_potential": {"lattice_angstrom": [[11.31, 0.0, 0.0], [0.0, 11.31, 0.0], [0.0, 0.0, 11.31]], "sites_fractional": [["O", 0.5025, 0.0354, 0.4198], ["Al", 0.6608, 0.0704, 0.1617], ["O", 0.5993, 0.6069, 0.1365], ["O", 0.8481, 0.1315, 0.6267], ["Ti", 0.9626, 0.7027, 0.2432], ["O", 0.6889, 0.4617, 0.5723], ["Ti", 0.4381, 0.8112, 0.8726], ["O", 0.2701, 0.4348, 0.3701], ["Ti", 0.6979, 0.6213, 0.5161], ["O", 0.7937, 0.4999, 0.015], ["O", 0.153, 0.7576, 0.5191], ["Ti", 0.3142, 0.2983, 0.4698], ["O", 0.2221, 0.2823, 0.1623], ["Ti", 0.049, 0.2186, 0.8609], ["O", 0.4746, 0.7158, 0.0], ["O", 0.691, 0.0782, 0.8328], ["Ti", 0.1495, 0.6494, 0.6363], ["Ti", 0.3157, 0.4194, 0.2078], ["O", 0.2591, 0.0389, 0.1426], ["Ti", 0.1112, 0.8907, 0.4305], ["O", 0.4654, 0.1994, 0.8479], ["O", 0.9844, 0.9668, 0.5132], ["O", 0.476, 0.6675, 0.7769], ["O", 0.6656, 0.9441, 0.2456], ["O", 0.9338, 0.3061, 0.1297], ["Ti", 0.8017, 0.3444, 0.0337], ["O", 0.7194, 0.3882, 0.1942], ["O", 0.3902, 0.9591, 0.9217], ["Ti", 0.404, 0.5095, 0.7777], ["O", 0.7962, 0.1236, 0.1195], ["O", 0.9938, 0.5944, 0.9516], ["Ti", 0.385, 0.0058, 0.5422], ["O", 0.8344, 0.6967, 0.1358], ["O", 0.9412, 0.8066, 0.3662], ["O", 0.8509, 0.6756, 0.5396], ["O", 0.0546, 0.1455, 0.2432], ["O", 0.8957, 0.7882, 0.904], ["Al", 0.0941, 0.3952, 0.6307], ["Ti", 0.3376, 0.2067, 0.7298], ["O", 0.6845, 0.7159, 0.6807], ["O", 0.9939, 0.3327, 0.5253], ["Ti", 0.5949, 0.3429, 0.584], ["Ti", 0.2038, 0.6558, 0.1289], ["O", 0.0859, 0.3494, 0.966], ["Al", 0.1227, 0.5091, 0.3749], ["Al", 0.9051, 0.1709, 0.2101], ["Ti", 0.0569, 0.7603, 0.9152], ["O", 0.4649, 0.3733, 0.7067], ["O", 0.1014, 0.5059, 0.7472], ["O", 0.0353, 0.289, 0.7327], ["O", 0.1529, 0.9049, 0.9569], ["Al", 0.5212, 0.1929, 0.3864], ["O", 0.112, 0.9664, 0.7158], ["O", 0.121, 0.635, 0.2826], ["Ti", 0.459, 0.707, 0.1758], ["Al", 0.1879, 0.8995, 0.1239], ["O", 0.4535, 0.3789, 0.1552], ["O", 0.8701, 0.1838, 0.3654], ["O", 0.9458, 0.0875, 0.8218], ["Al", 0.5901, 0.3145, 0.1517], ["Al", 0.5887, 0.6029, 0.9777], ["O", 0.6837, 0.5683, 0.3599], ["Ti", 0.8408, 0.8332, 0.4984], ["Ti", 0.2244, 0.1423, 0.2511], ["O", 0.6509, 0.211, 0.4922], ["O", 0.3664, 0.2025, 0.3314], ["O", 0.3536, 0.0411, 0.7105], ["O", 0.8495, 0.8798, 0.6813], ["O", 0.2021, 0.6514, 0.9592], ["O", 0.2935, 0.4557, 0.8675], ["O", 0.3524, 0.5864, 0.2022], ["O", 0.3108, 0.823, 0.7656], ["Ti", 0.4337, 0.7137, 0.6221], ["Al", 0.0833, 0.357, 0.1331], ["O", 0.5912, 0.1881, 0.243], ["O", 0.1051, 0.5251, 0.5285], ["O", 0.0722, 0.7661, 0.1103], ["O", 0.6906, 0.7784, 0.444], ["O", 0.4599, 0.8639, 0.5643], ["Ti", 0.1292, 0.5042, 0.9073], ["O", 0.176, 0.2071, 0.4249], ["Al", 0.7818, 0.126, 0.4835], ["Al", 0.5657, 0.3271, 0.8564], ["O", 0.9028, 0.5633, 0.289], ["Ti", 0.5369, 0.0461, 0.8944], ["O", 0.6719, 0.2928, 0.7409], ["Ti", 0.6015, 0.9025, 0.3788], ["O", 0.2423, 0.3258, 0.6227], ["O", 0.8636, 0.278, 0.8976], ["O", 0.5828, 0.882, 0.8315], ["O", 0.2099, 0.1589, 0.8297], ["Ti", 0.9567, 0.9994, 0.6765], ["O", 0.5219, 0.6267, 0.5367], ["O", 0.4969, 0.7911, 0.2996], ["Ti", 0.7336, 0.7996, 0.7928], ["O", 0.4833, 0.344, 0.4542], ["O", 0.3037, 0.7886, 0.1368], ["O", 0.3971, 0.1795, 0.5688], ["O", 0.1355, 0.9097, 0.2784], ["Ti", 0.7939, 0.1811, 0.7801], ["O", 0.179, 0.4856, 0.1129], ["O", 0.3071, 0.6011, 0.6523], ["Al", 0.8465, 0.6513, 0.9841], ["O", 0.2471, 0.9772, 0.4772], ["O", 0.5347, 0.4798, 0.8954], ["Ti", 0.0242, 0.2585, 0.3966], ["O", 0.0565, 0.3875, 0.2982], ["O", 0.7065, 0.6804, 0.9125], ["O", 0.0841, 0.7334, 0.7612], ["Ti", 0.2351, 0.9627, 0.8155], ["O", 0.7426, 0.9783, 0.4656], ["O", 0.5686, 0.0489, 0.0412], ["Ti", 0.7481, 0.551, 0.2208], ["O", 0.6375, 0.2959, 0.0004]]}, "structure_after_r2scan": {"lattice_angstrom": [[11.188, 0.043, -0.06], [0.043, 11.655, -0.163], [-0.06, -0.163, 11.04]], "sites_fractional": [["O", 0.5074, 0.0362, 0.4328], ["Al", 0.6565, 0.0621, 0.1563], ["O", 0.5998, 0.6022, 0.1405], ["O", 0.852, 0.1265, 0.6231], ["Ti", 0.9653, 0.7133, 0.2397], ["O", 0.6906, 0.4687, 0.571], ["Ti", 0.4489, 0.8108, 0.8788], ["O", 0.2854, 0.4188, 0.3668], ["Ti", 0.7005, 0.6264, 0.5245], ["O", 0.8047, 0.503, 0.0219], ["O", 0.162, 0.7556, 0.5178], ["Ti", 0.315, 0.297, 0.4664], ["O", 0.2255, 0.2812, 0.1515], ["Ti", 0.043, 0.2289, 0.8514], ["O", 0.4781, 0.7178, 0.0071], ["O", 0.6736, 0.0833, 0.8102], ["Ti", 0.1437, 0.645, 0.629], ["Ti", 0.3158, 0.4195, 0.2065], ["O", 0.2655, 0.0301, 0.1431], ["Ti", 0.1204, 0.8914, 0.4416], ["O", 0.4624, 0.2151, 0.8519], ["O", 0.9855, 0.9605, 0.5194], ["O", 0.4743, 0.6697, 0.7766], ["O", 0.6326, 0.9382, 0.2345], ["O", 0.9339, 0.287, 0.1209], ["Ti", 0.8056, 0.3519, 0.0317], ["O", 0.7257, 0.3902, 0.1996], ["O", 0.3912, 0.9509, 0.9338], ["Ti", 0.4043, 0.5133, 0.7715], ["O", 0.8014, 0.0843, 0.1177], ["O", 0.9958, 0.6002, 0.9499], ["Ti", 0.3915, 0.008, 0.5588], ["O", 0.8317, 0.6937, 0.1424], ["O", 0.9406, 0.8113, 0.3639], ["O", 0.8575, 0.6811, 0.5374], ["O", 0.0613, 0.139, 0.2297], ["O", 0.8944, 0.7858, 0.9083], ["Al", 0.0875, 0.3992, 0.6225], ["Ti", 0.3342, 0.2198, 0.733], ["O", 0.6939, 0.7105, 0.6887], ["O", 0.9855, 0.3406, 0.5097], ["Ti", 0.6042, 0.3458, 0.5825], ["Ti", 0.2044, 0.6489, 0.1349], ["O", 0.076, 0.359, 0.9576], ["Al", 0.0465, 0.5196, 0.3642], ["Al", 0.9094, 0.1523, 0.1966], ["Ti", 0.0609, 0.7578, 0.9157], ["O", 0.4668, 0.3797, 0.7011], ["O", 0.0973, 0.5086, 0.7423], ["O", 0.0229, 0.2952, 0.7205], ["O", 0.1583, 0.8952, 0.9609], ["Al", 0.5268, 0.1862, 0.388], ["O", 0.114, 0.9696, 0.7262], ["O", 0.1152, 0.632, 0.282], ["Ti", 0.4573, 0.7039, 0.186], ["Al", 0.1941, 0.894, 0.1302], ["O", 0.4585, 0.3749, 0.1639], ["O", 0.8768, 0.173, 0.3571], ["O", 0.9419, 0.0961, 0.8253], ["Al", 0.5963, 0.3119, 0.1579], ["Al", 0.5874, 0.605, 0.9794], ["O", 0.6831, 0.5744, 0.3629], ["Ti", 0.84, 0.8348, 0.5012], ["Ti", 0.2312, 0.1451, 0.2411], ["O", 0.6604, 0.2103, 0.4919], ["O", 0.3714, 0.1891, 0.3321], ["O", 0.3698, 0.0454, 0.7339], ["O", 0.8451, 0.8837, 0.6861], ["O", 0.204, 0.6513, 0.9603], ["O", 0.2943, 0.4578, 0.8625], ["O", 0.3522, 0.5829, 0.2022], ["O", 0.3157, 0.8235, 0.7635], ["Ti", 0.424, 0.7176, 0.6197], ["Al", 0.084, 0.3526, 0.1243], ["O", 0.602, 0.1855, 0.2433], ["O", 0.0896, 0.5274, 0.5184], ["O", 0.0728, 0.7679, 0.1145], ["O", 0.6877, 0.7823, 0.455], ["O", 0.4622, 0.8652, 0.5713], ["Ti", 0.1314, 0.5064, 0.9063], ["O", 0.175, 0.2062, 0.4179], ["Al", 0.7872, 0.1206, 0.4755], ["Al", 0.5655, 0.3346, 0.8579], ["O", 0.9087, 0.5677, 0.2999], ["Ti", 0.5226, 0.0545, 0.8802], ["O", 0.6719, 0.2983, 0.7397], ["Ti", 0.5965, 0.9026, 0.3828], ["O", 0.238, 0.3334, 0.6183], ["O", 0.8559, 0.2824, 0.8903], ["O", 0.5891, 0.8819, 0.8382], ["O", 0.204, 0.1787, 0.8236], ["Ti", 0.9578, 0.9981, 0.6839], ["O", 0.522, 0.6342, 0.5393], ["O", 0.4913, 0.7811, 0.3184], ["Ti", 0.7397, 0.7989, 0.8027], ["O", 0.4875, 0.3316, 0.4567], ["O", 0.3046, 0.7815, 0.1474], ["O", 0.3889, 0.1779, 0.5777], ["O", 0.1434, 0.9066, 0.287], ["Ti", 0.7872, 0.1797, 0.7735], ["O", 0.1756, 0.4846, 0.1061], ["O", 0.3029, 0.5998, 0.6498], ["Al", 0.8483, 0.6506, 0.9854], ["O", 0.249, 0.979, 0.4984], ["O", 0.5355, 0.4841, 0.8952], ["Ti", 0.0248, 0.2574, 0.3848], ["O", 0.0568, 0.3851, 0.287], ["O", 0.7065, 0.6783, 0.9183], ["O", 0.0834, 0.734, 0.7569], ["Ti", 0.2451, 0.9531, 0.8218], ["O", 0.7461, 0.9772, 0.452], ["O", 0.564, 0.0707, 0.0283], ["Ti", 0.7472, 0.5509, 0.223], ["O", 0.6425, 0.3031, 0.0015]]}, "run_times": ["r²SCAN and HSE06 on the channel's crystal in our DFT code (8 atoms): 85 s on 16 vCPUs (Intel Xeon).", "melt and quench of the insulator on the channel with PET-MAD, 10 runs (234 atoms): 508 to 1,256 s each on 16 vCPUs (AMD EPYC, Intel Xeon).", "r²SCAN relaxation of the stack in our DFT code, 10 runs (234 atoms): 165 to 894 s each on 16 vCPUs (AMD EPYC, Intel Xeon).", "melt, quench and vibrations of the glass with PET-MAD, on its energy's gradient, 6 runs (114 atoms): 4,438 to 4,756 s each on 4 vCPUs (AMD EPYC).", "r²SCAN relaxation of the glass in our DFT code, 6 runs (114 atoms): 216 to 550 s each on 16 vCPUs (AMD EPYC, Intel Xeon).", "levels of the glass in our DFT code, once with HSE06 and twice with dielectric-dependent PBE0, 6 runs (114 atoms): 362 to 529 s each on 16 vCPUs (AMD EPYC, Intel Xeon)."]}